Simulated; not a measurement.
{"formula": "Zr3Al", "space_group": "Pm-3m", "property": "relaxed structure and ground state", "method": {"name": "optB86b-vdW", "program": "VASP 6.6.1", "in_general": "The crystal is relaxed with density functional theory in VASP, a plane-wave PAW code, using optB86b-vdW, a nonlocal van der Waals functional, with spin. DFT starts from a learned potential's guess (PET-MAD or PET-OMat) where that lies near the starting structure, and from the starting structure too where the guess goes far. A few collinear magnetic orders are tried wherever a moment survives, and the relaxation keeps the starting symmetry unless such an order lowers it. All this is at 0 K, for perfectly ordered crystals, without zero-point energy, spin–orbit coupling or a Hubbard U. VASP gives the energies, forces and stresses, and our own optimiser moves the atoms and the cell, with the stress corrected for the finite cutoff."}, "values": {"volume_Å3_per_atom": 20.61, "density_g_per_cm3": 6.06, "formation_energy_eV_per_atom": -0.314, "band_gap_eV": 0.0, "magnetic_order": "none"}, "structure": {"cell": {"a": 4.352}, "sites": [["Zr", "3c", 0, 0.5, 0.5], ["Al", "1a", 0, 0, 0]], "relaxed_in": "optB86b-vdW", "starting_structure": "a calculated one from the Materials Project", "before_relaxation": {"space_group": "Pm-3m", "cell": {"a": 4.377}, "sites": [["Zr", "3c", 0, 0.5, 0.5], ["Al", "1a", 0, 0, 0]]}}, "notes_on_the_results": {"notes": ["Relaxed Zr₃Al: space group Pm-3m, 4 atoms in the primitive cell, 20.61 Å³ per atom, 6.06 g/cm³", "Neighbours: Zr has 8 Zr at 3.08 Å and 4 Al at 3.08 Å [cuboctahedron]. Al has 12 Zr at 3.08 Å [cuboctahedron].", "Formation energy: −0.314 eV per atom, from hcp Zr (space group P6_3/mmc) and fcc Al (space group Fm-3m).", "Magnetism: no moments. No lower state came from starting with parallel or opposed spins.", "Band gap (optB86b-vdW): none, so it is a metal. The density of states at the Fermi level, averaged over about 0.1 eV, is 0.67 per eV per atom."]}, "run_times": {"this_calculation": ["VASP, optB86b-vdW single point, 8 runs (light settings): from 13 s (4 atoms, 250 k-points) to 98 s (8 atoms, 216 k-points, spin-polarised) on 16 vCPUs, summing to 5.5 min.", "The learned potential PET-OMat, finite-difference Hessian to precondition DFT's relaxation, 2 runs (4 atoms): 11 s each on 4 vCPUs (AMD EPYC).", "VASP, optB86b-vdW relaxation, 2 runs (4 atoms, 3 steps): 66 s (1,372 k-points) and 67 s (256 k-points) on 16 vCPUs.", "VASP, optB86b-vdW single point with band energies (4 atoms, 9×9×9 k-mesh, bands at 68 k-points): 49 s on 16 vCPUs (Intel Xeon).", "Together these used 2.3 vCPU-hours."]}}